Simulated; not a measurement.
{"formula": "AgHg2BS4", "space_group": "Pmn2_1", "property": "point defect", "of": {"defect": "S on Hg's site"}, "method": {"name": "HSE06 supercell at one k-point, with the atoms held where r²SCAN left them after a search in PBEsol, and corrected for its size", "program": "VASP 6.6.1, with our DFT code for the band gap and the permittivities, and pydefect 0.10.1 for the correction"}, "notes": ["Charges from +4 to 0 were calculated, in a supercell of 64 atoms whose images lie 12.1 Å apart. There, at one mean-value k-point, away from Γ, VASP relaxed 19 defect structures with PBEsol, and then, with r²SCAN, the best at each charge that the defect held. A relaxation stops, often at its first step in the second functional, once it is predicted to gain under 4 meV more in the first or 8 meV in the second, and that gain is counted. One that runs out of steps may have up to 50 meV left. The size correction (after Kumagai and Oba) uses a static permittivity of 14 to 23 by axis.", "Only the nearest neighbours are listed, so longer bonds may be left out.", "The remaining notes are on the crystal's structure and ground state.", "r²SCAN puts Cu's and Ag's filled d levels too high, so such a compound's gap is typically 0.6 to 1.1 eV too narrow, and can close."], "caution": "Some of these results are doubtful; see the notes after them.", "structure": {"cell": {"a": 7.796, "b": 6.621, "c": 6.456}, "sites": [["Ag", "2a", 0, 0.148, 0], ["Hg", "4b", 0.2432, 0.2992, 0.4694], ["B", "2a", 0, 0.8108, 0.4944], ["S", "2a", 0, 0.0816, 0.6084], ["S", "2a", 0, 0.8099, 0.1947], ["S", "4b", 0.2088, 0.6784, 0.5848]], "relaxed_in": "r²SCAN", "starting_structure": "a calculated one from the Alexandria database"}, "values": {"host_band_gap_eV": 1.64, "stable_charges": [2, 1, 0], "further_charges_may_be_stable": true, "transition_levels": [{"charges": "+2/+1", "above_valence_band_eV": 0.1, "below_conduction_band_eV": 1.54}, {"charges": "+1/0", "above_valence_band_eV": 0.43, "below_conduction_band_eV": 1.21}]}, "ground_state": {"method": "r²SCAN", "program": "our DFT code", "energy_above_hull_meV_per_atom": 29, "magnetic_order": "none"}, "notes_on_the_results": {"notes": ["VASP then ran HSE06 on four of the defect's structures and on the perfect cell, with the atoms held. Those are the states that were stable in r²SCAN or might become so, and the hybrid hasn't tested any other charge. The valence-band top is the perfect cell's highest level, moved by r²SCAN's step from its k-point to the true top, and the gap of 1.6 eV is HSE06's by our DFT code. These values leave out spin–orbit coupling, which narrows the ground state's gap by 0.02 eV.", "As the Fermi level rises through the gap, the defect's charge goes from +2 to +1, then 0. (+2/+1) lies 0.10 eV above the valence-band top and 1.54 eV below the conduction-band bottom. (+1/0) lies 0.43 eV above the valence-band top and 1.21 eV below the conduction-band bottom. No negative state was found to be stable in the gap.", "Counting from the valence-band top, the study from r²SCAN's energies, in the same gap, has (+2/+1) at 0.25 eV; (+1/0) at 0.72 eV.", "At a charge of +2, it has 2 S at 1.93 to 2.13 Å, where Hg had 4 S at 2.52 to 2.63 Å (of which 2 S are now 2.84 Å away), and lies 0.5 Å off the site, and one S atom has moved 1.0 Å towards the defect's site. At a charge of +1, with one unpaired electron and 72% of the atoms' spin on two S, it has 2 S at 1.94 to 2.13 Å, where Hg had 4 S at 2.52 to 2.63 Å (of which 2 S are now 2.94 to 3.24 Å away), and lies 0.8 Å off the site, and one S atom has moved 1.0 Å off its site. At a charge of 0, it has 2 S at 2.10 Å, where Hg had 4 S at 2.52 to 2.63 Å (of which 2 S are now 3.07 to 3.22 Å away), and lies 0.9 Å off the site, and one Hg atom has moved 0.8 Å off its site.", "No run was made at a negative charge, since the search stops where PBEsol shows no level of the defect's own for more electrons, so such a state isn't ruled out. That near the valence-band top, and at so high a charge, (+2/+1) may not lie in the gap at all, given the error of the correction for the cell's size."], "on_the_method": {"known_error": "This sort of defect wasn't checked systematically, but donors' levels deeper than 0.1 eV were 0.3 eV from measured ones on average, and anion vacancies' 0.5 eV."}}, "run_times": {"this_property": ["Our DFT code, r²SCAN single point (16 atoms, 36 k-points): 16 s on 4 vCPUs (Intel Xeon 6975P-C).", "Our DFT code, HSE06 single point with band energies (16 atoms, 54 k-points, bands at 2 k-points): 3.2 min on 16 vCPUs (AMD EPYC).", "Our DFT code, r²SCAN single point with band energies (16 atoms, 64 k-points, bands at 4 k-points): 21 s on 4 vCPUs (AMD EPYC).", "Our DFT code, r²SCAN DFPT Γ-point phonons, permittivity and Born charges with their ground state (16 atoms, 72 k-points, 294-point k-mesh for the density and further k-points of its own for the field's response): 2.9 min on 16 vCPUs (AMD EPYC).", "Our DFT code, r²SCAN DFPT Γ-point phonons with their ground state (16 atoms, 256 k-points): 3.3 min on 16 vCPUs (AMD EPYC).", "pydefect, finite-size charge corrections, 20 runs: 2 to 3 s each on 4 vCPUs (AMD EPYC), summing to 54 s.", "Its runs, timed or not, include those on the perfect crystal, and the semilocal search for the defect's structures."]}}